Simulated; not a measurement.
{"formula": "Pd2Ga", "space_group": "Pnma", "property": "relaxed structure and ground state", "method": {"name": "LDA", "program": "dft", "in_general": "The crystal is relaxed with density functional theory in a plane-wave PAW code, using LDA, the local density approximation, with spin. DFT starts from a learned potential's guess (PET-MAD or PET-OMat) where that lies near the starting structure, and from the starting structure too where the guess goes far. A few collinear magnetic orders are tried wherever a moment survives, and the relaxation keeps the starting symmetry unless such an order lowers it. All this is at 0 K, for perfectly ordered crystals, without zero-point energy, spin–orbit coupling, a Hubbard U or long-range dispersion forces.", "caveats": ["Its PAW files were made for PBE, and in tests two programs' LDA formation energies typically differed by 0.01 eV per atom, and by 0.02 in oxides."]}, "values": {"volume_Å3_per_atom": 13.91, "density_g_per_cm3": 11.24, "formation_energy_eV_per_atom": -0.672, "band_gap_eV": 0.0, "magnetic_order": "none"}, "structure": {"cell": {"a": 5.424, "b": 4.001, "c": 7.694}, "sites": [["Pd", "4c", 0.0421, 0.25, 0.2094], ["Pd", "4c", 0.1641, 0.25, 0.5668], ["Ga", "4c", 0.2022, 0.25, 0.893]], "relaxed_in": "LDA", "starting_structure": "a measured one from the Crystallography Open Database", "before_relaxation": {"space_group": "Pnma", "cell": {"a": 5.483, "b": 4.056, "c": 7.786}, "sites": [["Pd", "4c", 0.0429, 0.25, 0.2106], ["Pd", "4c", 0.1651, 0.25, 0.5666], ["Ga", "4c", 0.2016, 0.25, 0.8932]]}}, "measured": ["Measured at 295 K: a = 5.483 Å, b = 4.056 Å and c = 7.786 Å (Kovnir et al., Zeitschrift für Kristallographie - New Crystal Structures 223, 7, 2008; COD 8102983). The relaxed volume is 3.6% smaller. In the measured cell, the relaxed fractional coordinates put every atom within 0.01 Å of its measured place."], "notes_on_the_results": {"notes": ["Relaxed Pd₂Ga: space group Pnma, 12 atoms in the primitive cell, 13.91 Å³ per atom, 11.24 g/cm³", "Neighbours: Pd1 has 5 Ga (2 at 2.53, 1 at 2.59 and 2 at 2.81 Å) and 8 Pd at 2.78 to 2.95 Å. Pd2 has 5 Ga (2 at 2.51, 2 at 2.52 and 1 at 2.93 Å) and 8 Pd at 2.78 to 2.95 Å. Ga has 10 Pd at 2.51 to 2.93 Å. The shortest Ga–Ga distance is 3.39 Å.", "Formation energy: −0.672 eV per atom, from fcc Pd (space group Fm-3m) and α-Ga (space group Cmce).", "Magnetism: no moments. No lower state came from starting with parallel spins.", "Band gap (LDA): none, so it is a metal. The density of states at the Fermi level, averaged over about 0.1 eV, is 0.41 per eV per atom."]}, "run_times": {"this_calculation": ["LDA single point, 5 runs (12 atoms): from 6 s (48 k-points, spin-polarised) to 14 s (540 k-points) on 4 vCPUs (AMD EPYC), summing to 44 s.", "LDA relaxation (12 atoms, 240 k-points, 5 steps): 13 s on 16 vCPUs (AMD EPYC).", "LDA single point with band energies (12 atoms, 280 k-points, bands at 250 k-points): 9 s on 16 vCPUs (AMD EPYC).", "Together these used 8.8 vCPU-minutes."]}}